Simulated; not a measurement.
{"formula": "CuHg2GaSe4", "space_group": "I-42m", "property": "band gap", "method": {"name": "HSE06, without phonons or spin–orbit coupling, but for the values that name the coupling", "program": "dft", "known_error": "In our tests on 80 compounds of Cu or Ag, HSE06 missed the measured gap by 0.35 eV on average, and was usually too narrow."}, "notes": ["The change that spin–orbit coupling makes to the gap is from HSE06 made self-consistent with it.", "The remaining notes are on the crystal's structure and ground state.", "r²SCAN+rVV10 puts Cu's and Ag's filled d levels too high, so such a compound's gap is typically 0.6 to 1.1 eV too narrow, and can close."], "caution": "Some of these results are doubtful; see the notes after them.", "structure": {"cell": {"a": 5.789, "c": 11.952}, "sites": [["Cu", "2a", 0, 0, 0], ["Hg", "4d", 0, 0.5, 0.25], ["Ga", "2b", 0, 0, 0.5], ["Se", "8i", 0.2486, 0.2486, 0.1085]], "relaxed_in": "r²SCAN+rVV10", "starting_structure": "a calculated one, made by putting other elements into a structure from the Materials Project or the Crystallography Open Database and relaxing it with the learned potential PET-OMat"}, "values": {"band_gap_eV": 0.48, "gap_type": "direct", "valence_top_at": "Γ", "conduction_bottom_at": "Γ", "least_direct_gap_eV": 0.48, "band_gap_with_spin_orbit_eV": 0.38, "least_direct_gap_with_spin_orbit_eV": 0.38}, "ground_state": {"method": "r²SCAN+rVV10", "program": "dft", "energy_above_hull_meV_per_atom": 24, "band_gap_eV": 0.0, "band_gap_with_spin_orbit_eV": 0.0, "magnetic_order": "none"}, "notes_on_the_results": {"notes": ["In so narrow a gap the coupling may have inverted the bands, which this calculation doesn't check."]}, "run_times": {"this_property": ["HSE06 single point (8 atoms, 75 k-points): 17 s on 16 vCPUs (AMD EPYC).", "HSE06 single point (8 atoms, 75 k-points): 35 s on 16 vCPUs (AMD EPYC).", "HSE06 single point with band energies (8 atoms, 75 k-points, bands at 3 k-points): 35 s on 16 vCPUs (AMD EPYC).", "HSE06+SOC single point (8 atoms, 75 k-points): 1.7 min on 16 vCPUs (AMD EPYC).", "HSE06+SOC single point with band energies, 2 runs (8 atoms, 75 k-points, bands at 3 k-points): 2.6 to 3.0 min each on 32 vCPUs (AMD EPYC).", "Together these used 3.8 vCPU-hours."]}}